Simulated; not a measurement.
{"formula": "RbCd3Cl7", "space_group": "C2/m", "property": "relaxed structure and formation energy", "method": {"name": "r²SCAN+rVV10", "program": "dft"}, "notes": ["The hull is built from a list of measured and predicted phases of these elements, in the same method. Most of those were relaxed by a learned potential and then loosely by DFT, which in a few left the potential's cell as it was.", "A label such as Cd1 counts that element's sites, in the structure's order.", "The formation energy is relative to bcc Rb, hcp Cd and Cl₂ molecules.", "Our list of phases has no other structure of this formula, so none was compared.", "The gap of a halide in r²SCAN+rVV10 is typically 25 to 35% too narrow, by our tests."], "caution": "Some of these results are doubtful; see the notes after them.", "structure": {"cell": {"a": 8.983, "b": 9.464, "c": 6.563, "beta": 101.48}, "sites": [["Rb", "2a", 0, 0, 0], ["Cd", "2b", 0, 0.5, 0], ["Cd", "4h", 0, 0.2809, 0.5], ["Cl", "2c", 0, 0, 0.5], ["Cl", "4i", 0.3469, 0, 0.2941], ["Cl", "8j", 0.1608, 0.2998, 0.2227]], "relaxed_in": "r²SCAN+rVV10", "before_relaxation": {"source": "a calculated one from the Alexandria database", "space_group": "C2/m", "cell": {"a": 10.848, "b": 9.235, "c": 6.811, "beta": 104.61}, "sites": [["Rb", "2a", 0, 0, 0], ["Cd", "2b", 0, 0.5, 0], ["Cd", "4h", 0, 0.2916, 0.5], ["Cl", "2c", 0, 0, 0.5], ["Cl", "4i", 0.3558, 0, 0.2692], ["Cl", "8j", 0.1304, 0.2961, 0.2387]]}}, "values": {"formation_energy_eV_per_atom": -1.555, "energy_above_hull_meV_per_atom": 56, "cohesive_energy_eV_per_atom": 2.83, "band_gap_eV": 3.22, "gap_is_direct": false, "least_direct_gap_eV": 3.24, "density_g_per_cm3": 4.07, "volume_Å3_per_atom": 24.86, "magnetic_order": "none", "dimensions_of_bonding": 3, "is_polar": false, "nearest_neighbours_Å": {"Cd–Cl": 2.54, "Rb–Cl": 3.28}, "neighbours": {"Rb": "12 Cl (8 at 3.28 to 3.38 and 4 at 4.10 Å) [distorted RbCl₁₂ icosahedron]", "Cd1": "6 Cl (2 at 2.58 and 4 at 2.64 Å) [CdCl₆ octahedron, angles 84 to 96°]", "Cd2": "7 Cl (5 at 2.54 to 2.70 and 2 at 3.31 Å) [distorted CdCl₇ pentagonal bipyramid]", "Cl1": "2 Cd at 2.66 Å (180° apart) and 2 Rb at 3.28 Å", "Cl2": "3 Cd (1 at 2.58 and 2 at 2.70 Å) and 1 Rb at 3.32 Å", "Cl3": "3 Cd (1 at 2.54, 1 at 2.64 and 1 at 3.31 Å, the nearest two 97° apart) and 2 Rb at 3.38 and 4.10 Å"}, "shortest_distances_of_other_pairs_Å": {"Cd–Cd": 3.88}, "lowest_mixture_of_other_formulas": [{"formula": "CdCl2", "space_group": "R-3m", "share_of_atoms": 0.545, "formation_energy_eV_per_atom": -1.429, "structure_is_from": "the Materials Project"}, {"formula": "RbCdCl3", "space_group": "Pnma", "share_of_atoms": 0.455, "formation_energy_eV_per_atom": -1.829, "structure_is_from": "the Materials Project"}], "energy_above_that_mixture_meV_per_atom": 56}, "notes_on_the_results": {"notes": ["DFT reaches this structure both by itself and after a learned potential has taken the relaxation's first steps. No distortion of lower symmetry was looked for, except any that an order of spins or orbitals brings, so the crystal may be unstable against one.", "The crystal's relaxation moved far from the starting structure.", "Through its 6 Cl, Cd1 shares edges with 4 Cd, and corners with 4 Cd (Cd–Cl–Cd 144°). Through its 7 Cl, Cd2 shares edges with 5 Cd, and corners with 3 Cd. That count leaves out Rb.", "No moments survive from a start with parallel spins.", "The band gap is indirect, from a point near k = (0.2, 0, 0.17) to Γ. At their nearest, the two edges' k-points lie 0.24 Å⁻¹ apart. The least direct gap lies at Γ. Here k is in the reciprocal axes of the conventional cell."], "on_the_method": {"known_error": "On compounds with a large volume per atom in our tests, it missed measured formation enthalpies by 0.06 eV per atom and volumes by 1.7% on average. Its competing phases and elements may have used any of our builds. Put on one zero, their energies agreed within 0.13 meV per atom in nine of ten, but about one magnetic run in fifty ended in another state."}}, "run_times": {"relaxation_and_ground_state": ["The learned potential PET-MAD, first guess at the structure, which DFT may not use (11 atoms): 14 s on 4 vCPUs (AMD EPYC).", "r²SCAN+rVV10 single point, 2 runs (11 atoms, spin-polarised): 17 s (36 k-points) and 18 s (30 k-points) on 4 vCPUs (Intel Xeon).", "r²SCAN+rVV10 single point (11 atoms, 147 k-points): 19 s on 16 vCPUs (Intel Xeon).", "r²SCAN+rVV10 relaxation, 2 runs (11 atoms, 36 k-points): 7 s (2 steps) and 11 s (7 steps) on 16 vCPUs (Intel Xeon).", "r²SCAN+rVV10 relaxation, 2 runs (11 atoms): 10 s (24 k-points, 2 steps) and 19 s (18 k-points, 7 steps) on 4 vCPUs (Intel Xeon).", "r²SCAN+rVV10 single point with band energies (11 atoms, 36 k-points, bands at 87 k-points): 15 s on 16 vCPUs (Intel Xeon).", "r²SCAN+rVV10 single point with band energies, 2 runs (11 atoms, 36 k-points): 13 s (bands at 16 k-points) and 24 s (bands at 30 k-points) on 4 vCPUs (Intel Xeon).", "Together these used 22 vCPU-minutes."]}}